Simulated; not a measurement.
{"material": "amorphous SiO₂/largely crystalline HfO₂ with an oxide layer of 50% Nb and 50% Ta", "family": "dipole layers between amorphous silica and largely crystalline hafnia", "design": {"dopant": "Nb", "codopant": "Ta", "share": 50}, "added_cations_1e14_per_cm2": {"Nb": 3.63, "Ta": 3.63}, "method": "Learned potentials made this structure. NEP89 quenched the two films, and PET-MAD relaxed them, and then, with every mass set to 25 u, melted the middle of the stack at 5000 K, held it at 3200 K for 4.5 ps, cooled it to 1400 K in 9 ps and then to 100 K, and relaxed it. r²SCAN at 500 eV (PAW, Γ point, dipole correction) then relaxed it for up to 12 steps, towards 0.12 eV/Å. Atoms tagged 0 stayed where the potentials put them, and those tagged 2 moved as one body. The undoped stacks' and crystalline oxides' values were calculated beforehand in the DFT code, with the same PAW files. A threshold shift is the vacuum step of a blank, which is the same stack with a layer of HfO₂, less this stack's.", "check_against_measurements": "This method missed its check: for six elements, differences between mean shifts were 0.32 V off, where 0.25 was allowed and predicting no change gives 0.44. That supports a large change's direction, and not its size. The other quantities are unchecked. No measured shift was compared for Nb.", "limits": "There is no silicon channel, gate metal or fixed charge, and the layer was put at the interface by hand. The potentials have no explicit long-range electrostatics. PET-MAD's energies favour large dipoles more than r²SCAN's do, so it probably exaggerates differences between layers. The slab's free faces can set its gap. The melt's height is fixed by an assumed volume for each oxide, which the added thickness mostly repeats.", "note": "This is one small glass. Its step scatters from glass to glass by 0.6 to 1.2 V, depending on the layer, so only the mean of many is a prediction. A state's shares are as the DFT code divides it among the atoms, and another division would give other shares.", "zero_of_the_shifts": "The blank only adds HfO₂ to HfO₂, which should shift nothing, yet its vacuum step lies 0.26 ± 0.05 V from that of the stack with no layer, for an unknown cause. So the zero of these shifts is unsure by about that much, and those from the blank were mostly more negative than the measured ones. This layer's mean shift is negative from the blank and positive from the stack with no layer, so the calculation doesn't show which way it moves a threshold.", "threshold_shift_of_all_cells_V": {"mean": -0.201, "standard_error": 0.067, "cells": 128, "mean_from_the_stack_with_no_layer": 0.063}, "r2SCAN": {"vacuum_step_hafnia_less_silica_eV": -1.249, "slab_gap_eV": 3.426, "highest_filled_state_shares": {"Si": 0.0, "O": 0.95, "Hf": 0.04, "Nb": 0.0, "Ta": 0.0}, "lowest_empty_state_shares": {"Si": 0.0, "O": 0.3, "Hf": 0.02, "Nb": 0.63, "Ta": 0.05}, "threshold_shift_V": -0.367, "largest_force_left_eV_per_angstrom": 0.489, "dopants": {"Nb": {"effective_coordination_number": 4.36, "oxygen_bond_angstrom": 1.899, "share_of_its_oxygens_on_Si": 0.0, "share_of_its_oxygens_on_Hf": 0.56}, "Ta": {"effective_coordination_number": 4.82, "oxygen_bond_angstrom": 1.932, "share_of_its_oxygens_on_Si": 0.12, "share_of_its_oxygens_on_Hf": 0.31}}, "Si_O_Si_bridges": 47, "oxygens_on_one_Si": 2, "O_O_bonds": 0}, "structure_from_the_learned_potentials": {"cell_angstrom": [10.5, 10.5, 30.0], "elements": "Si O Si O O O O O O Si O O O O Si Si O Si O Si O O O O Si O Si Si O O Si O O Si Si Si O O O Si O Si O O O Si Si Si Si O O O O O O O O O O O Si Si O O Si O O Si O O O O Hf O O O O O O O O O O O Hf Hf Hf O Hf O O O O O Hf Hf O O Hf O Hf O O O Hf O O O O Hf Hf O O Hf O O O O Hf Hf O O Hf Hf O O Hf O O Hf O O O Hf Hf O O O Hf O Hf O Hf O O Nb O O O O Nb O O Nb Ta O O Ta O O O O O O O O Ta Nb O Ta O O", "tags": "1110101011001010111000011000011000001001101011011110011011100010000111001111212221121112122211122121222212112221222121112112111221111221122122221111111111111111111111111111", "positions_angstrom": [[5.298, 8.572, 11.905], [10.164, 1.174, 10.395], [2.498, 9.1, 11.433], [9.895, 1.526, 6.296], [4.042, 4.76, 12.664], [2.95, 8.216, 5.574], [3.869, 9.222, 12.276], [3.954, 6.67, 8.999], [8.591, 2.404, 12.32], [9.719, 1.294, 11.98], [7.539, 0.433, 5.527], [5.524, 9.154, 5.499], [1.525, 7.814, 11.706], [8.316, 4.594, 7.94], [7.948, 9.407, 11.618], [4.426, 3.384, 8.822], [0.568, 1.792, 12.832], [7.231, 4.563, 9.119], [3.381, 2.194, 12.657], [0.412, 2.685, 6.839], [1.203, 8.597, 7.485], [1.874, 0.763, 8.463], [1.94, 2.366, 6.423], [7.506, 5.974, 9.919], [8.351, 6.225, 11.303], [10.326, 4.081, 6.274], [7.068, 9.426, 5.969], [8.041, 10.284, 8.569], [0.317, 2.795, 8.468], [5.388, 8.418, 10.275], [2.004, 1.616, 12.022], [9.375, 7.399, 7.519], [2.1, 6.208, 7.068], [9.219, 7.242, 5.902], [4.06, 9.236, 6.228], [2.875, 1.327, 7.273], [1.889, 2.358, 10.582], [3.12, 4.274, 8.493], [8.546, 5.795, 5.577], [7.471, 3.477, 11.863], [6.505, 9.55, 12.361], [1.636, 7.568, 6.295], [8.196, 7.797, 11.696], [5.764, 4.244, 8.468], [7.474, 3.412, 10.238], [4.464, 3.315, 12.055], [8.265, 1.59, 6.404], [4.177, 8.246, 9.216], [0.64, 6.947, 10.648], [4.476, 3.154, 10.434], [7.747, 10.004, 10.116], [0.289, 7.352, 5.369], [3.415, 0.221, 6.23], [9.976, 6.014, 11.263], [2.874, 8.944, 9.874], [9.588, 9.929, 8.233], [7.825, 5.026, 12.294], [6.026, 3.046, 12.487], [9.087, 10.322, 12.342], [7.849, 1.303, 7.983], [10.303, 8.498, 8.283], [2.657, 5.803, 8.543], [1.52, 6.018, 9.674], [7.112, 9.356, 7.601], [8.732, 4.411, 6.396], [4.313, 8.902, 7.78], [8.168, 8.371, 5.368], [0.917, 1.695, 9.463], [1.85, 0.024, 11.738], [10.396, 8.116, 9.82], [4.19, 2.051, 7.919], [7.878, 3.098, 5.903], [4.323, 9.808, 19.372], [5.239, 7.143, 12.651], [9.534, 6.156, 18.978], [7.464, 3.048, 17.455], [0.763, 4.207, 24.631], [6.015, 5.297, 18.99], [4.265, 4.207, 24.631], [0.764, 9.456, 24.632], [9.516, 1.798, 22.622], [2.948, 8.532, 16.141], [2.741, 5.184, 14.934], [7.765, 9.455, 24.631], [7.602, 9.194, 18.55], [4.139, 4.439, 19.242], [6.057, 6.883, 20.447], [4.266, 9.456, 24.632], [2.666, 7.265, 20.566], [6.015, 9.773, 22.812], [6.013, 1.8, 22.622], [9.516, 9.772, 22.811], [7.593, 8.228, 20.371], [9.328, 1.702, 15.326], [0.732, 4.653, 19.459], [2.514, 8.305, 24.202], [4.261, 7.016, 24.569], [0.82, 3.186, 20.912], [9.516, 3.056, 24.204], [4.222, 3.096, 20.676], [4.265, 5.641, 23.101], [7.767, 4.206, 24.632], [7.767, 7.014, 24.572], [4.266, 1.766, 24.579], [9.533, 7.46, 20.56], [2.514, 4.525, 22.813], [5.679, 7.962, 18.441], [4.633, 10.064, 17.293], [9.516, 4.52, 22.809], [6.015, 3.055, 24.205], [9.516, 8.305, 24.203], [7.917, 0.786, 21.036], [0.765, 7.014, 24.576], [4.266, 0.394, 23.106], [2.509, 7.051, 22.618], [4.201, 0.6, 20.996], [0.766, 1.765, 24.578], [4.373, 5.771, 20.968], [7.945, 4.554, 18.854], [0.99, 9.587, 18.787], [2.517, 1.803, 22.624], [0.864, 5.347, 17.381], [9.517, 2.02, 20.581], [2.515, 3.057, 24.206], [4.43, 8.311, 20.759], [0.58, 5.958, 21.031], [2.446, 1.956, 20.43], [6.016, 4.523, 22.814], [6.016, 7.049, 22.62], [6.053, 1.711, 20.459], [7.461, 3.107, 20.201], [9.663, 3.389, 19.022], [4.995, 1.998, 18.53], [7.766, 0.391, 23.104], [0.764, 5.642, 23.102], [9.514, 9.177, 19.212], [7.823, 5.802, 20.913], [7.765, 1.764, 24.574], [0.766, 0.393, 23.105], [3.865, 3.34, 16.707], [7.767, 5.64, 23.102], [9.518, 7.048, 22.62], [6.015, 8.306, 24.202], [2.516, 9.777, 22.815], [0.703, 9.961, 14.778], [7.703, 1.72, 16.282], [8.493, 5.216, 16.854], [3.684, 5.874, 17.418], [8.278, 7.884, 17.126], [10.423, 6.928, 15.149], [0.74, 1.187, 15.808], [0.35, 0.655, 17.477], [0.617, 8.317, 17.158], [4.408, 1.397, 16.804], [2.281, 4.351, 16.488], [2.516, 5.65, 19.49], [7.919, 0.248, 17.297], [1.28, 8.281, 15.299], [1.103, 3.079, 15.801], [6.231, 10.438, 19.439], [0.971, 8.39, 20.469], [2.522, 7.491, 13.921], [4.922, 6.931, 15.387], [2.576, 0.408, 19.049], [2.925, 8.315, 18.691], [2.292, 3.336, 18.768], [4.25, 7.588, 17.108], [9.612, 6.616, 16.895], [5.89, 1.524, 15.608], [3.956, 6.323, 13.86], [0.573, 0.679, 20.665], [2.68, 1.031, 15.973]]}, "structure_after_r2SCAN": {"cell_angstrom": [10.5, 10.5, 30.0], "elements": "Si O Si O O O O O O Si O O O O Si Si O Si O Si O O O O Si O Si Si O O Si O O Si Si Si O O O Si O Si O O O Si Si Si Si O O O O O O O O O O O Si Si O O Si O O Si O O O O Hf O O O O O O O O O O O Hf Hf Hf O Hf O O O O O Hf Hf O O Hf O Hf O O O Hf O O O O Hf Hf O O Hf O O O O Hf Hf O O Hf Hf O O Hf O O Hf O O O Hf Hf O O O Hf O Hf O Hf O O Nb O O O O Nb O O Nb Ta O O Ta O O O O O O O O Ta Nb O Ta O O", "tags": "1110101011001010111000011000011000001001101011011110011011100010000111001111212221121112122211122121222212112221222121112112111221111221122122221111111111111111111111111111", "positions_angstrom": [[5.346, 8.404, 12.002], [10.214, 1.089, 10.37], [2.537, 8.977, 11.53], [9.895, 1.526, 6.296], [4.398, 4.641, 12.416], [2.95, 8.216, 5.574], [3.87, 8.899, 12.437], [3.954, 6.67, 8.999], [8.715, 2.386, 12.278], [9.786, 1.226, 11.953], [7.539, 0.433, 5.527], [5.524, 9.154, 5.499], [1.48, 7.761, 11.79], [8.316, 4.594, 7.94], [7.931, 9.378, 11.612], [4.426, 3.384, 8.822], [0.623, 1.704, 12.792], [7.233, 4.543, 9.116], [3.464, 2.124, 12.627], [0.412, 2.685, 6.839], [1.203, 8.597, 7.485], [1.874, 0.763, 8.463], [1.94, 2.366, 6.423], [7.475, 5.947, 9.929], [8.331, 6.185, 11.304], [10.326, 4.081, 6.274], [7.068, 9.426, 5.969], [8.041, 10.284, 8.569], [0.317, 2.795, 8.468], [5.387, 8.301, 10.357], [2.062, 1.554, 12.022], [9.375, 7.399, 7.519], [2.1, 6.208, 7.068], [9.219, 7.242, 5.902], [4.06, 9.236, 6.228], [2.875, 1.327, 7.273], [1.922, 2.306, 10.586], [3.12, 4.274, 8.493], [8.546, 5.795, 5.577], [7.547, 3.391, 11.828], [6.495, 9.499, 12.373], [1.636, 7.568, 6.295], [8.192, 7.765, 11.683], [5.764, 4.244, 8.468], [7.515, 3.375, 10.205], [4.616, 3.102, 11.97], [8.265, 1.59, 6.404], [4.203, 8.236, 9.239], [0.636, 6.926, 10.669], [4.548, 2.964, 10.37], [7.73, 9.991, 10.113], [0.289, 7.352, 5.369], [3.415, 0.221, 6.23], [9.953, 5.982, 11.236], [2.916, 8.903, 9.958], [9.588, 9.929, 8.233], [7.817, 4.955, 12.281], [6.15, 2.794, 12.431], [9.093, 10.28, 12.324], [7.849, 1.303, 7.983], [10.303, 8.498, 8.283], [2.657, 5.803, 8.543], [1.532, 6.012, 9.689], [7.112, 9.356, 7.601], [8.732, 4.411, 6.396], [4.313, 8.902, 7.78], [8.168, 8.371, 5.368], [0.934, 1.689, 9.458], [2.005, -0.049, 11.823], [10.433, 8.11, 9.819], [4.19, 2.051, 7.919], [7.878, 3.098, 5.903], [5.355, 8.229, 19.472], [5.523, 7.025, 12.831], [10.654, 4.584, 19.117], [8.326, 1.437, 17.83], [1.831, 2.576, 24.747], [7.051, 3.732, 19.137], [5.332, 2.576, 24.747], [1.832, 7.825, 24.748], [10.584, 0.167, 22.738], [3.73, 6.79, 16.098], [3.805, 4.132, 14.901], [8.832, 7.824, 24.747], [8.642, 7.634, 18.704], [5.17, 2.882, 19.337], [7.053, 5.323, 20.552], [5.333, 7.824, 24.747], [3.678, 5.673, 20.659], [7.083, 8.142, 22.928], [7.081, 0.169, 22.738], [10.583, 8.141, 22.927], [8.612, 6.615, 20.507], [10.283, 0.524, 15.71], [1.831, 3.024, 19.571], [3.581, 6.674, 24.318], [5.329, 5.384, 24.685], [1.853, 1.574, 21.054], [10.583, 1.425, 24.32], [5.386, 1.52, 20.763], [5.333, 4.009, 23.217], [8.834, 2.575, 24.748], [8.835, 5.383, 24.688], [5.334, 0.135, 24.694], [10.573, 5.876, 20.698], [3.582, 2.894, 22.929], [6.662, 6.434, 18.571], [5.533, 8.414, 17.323], [10.583, 2.889, 22.925], [7.083, 1.424, 24.321], [10.583, 6.674, 24.319], [8.982, -0.843, 21.146], [1.832, 5.383, 24.692], [5.334, -1.238, 23.222], [3.577, 5.42, 22.734], [5.29, -0.988, 21.123], [1.833, 0.134, 24.693], [5.374, 4.179, 21.076], [8.991, 2.991, 19.119], [1.987, 8.104, 19.037], [3.584, 0.172, 22.739], [1.966, 3.806, 17.417], [10.581, 0.415, 20.699], [3.582, 1.426, 24.322], [5.444, 6.724, 20.871], [1.7, 4.341, 21.138], [3.547, 0.377, 20.594], [7.084, 2.892, 22.929], [7.083, 5.418, 22.736], [7.123, 0.122, 20.608], [8.57, 1.518, 20.458], [10.709, 1.838, 19.165], [5.912, 0.296, 18.62], [8.834, -1.241, 23.22], [1.832, 4.011, 23.218], [10.511, 7.654, 19.436], [8.891, 4.2, 21.007], [8.832, 0.133, 24.69], [1.834, -1.238, 23.221], [4.809, 1.858, 16.796], [8.835, 4.009, 23.218], [10.586, 5.417, 22.736], [7.082, 6.674, 24.318], [3.584, 8.146, 22.93], [1.366, 8.785, 15.122], [8.636, 0.234, 16.544], [9.536, 3.558, 17.053], [4.816, 4.429, 17.4], [9.245, 6.229, 17.358], [11.249, 5.552, 15.324], [1.659, -0.09, 16.183], [1.325, -0.634, 17.887], [1.494, 6.938, 17.362], [5.329, -0.143, 16.924], [3.43, 3.1, 16.38], [3.58, 4.122, 19.479], [8.929, -1.352, 17.38], [1.938, 7.025, 15.483], [2.283, 1.696, 15.77], [7.259, 8.885, 19.523], [1.985, 6.803, 20.636], [2.86, 6.545, 13.793], [5.947, 5.886, 15.365], [3.624, -1.152, 19.227], [3.887, 6.806, 18.806], [3.391, 1.719, 19.041], [5.267, 6.22, 17.114], [10.591, 4.999, 17.074], [6.851, 0.027, 15.786], [4.536, 5.764, 13.933], [1.654, -0.949, 20.845], [3.565, -0.506, 16.25]]}, "run_times": ["melt and quench of 2 cells with the learned potential PET-MAD, 64 runs (172 atoms): 2,566 to 5,999 s each on 4 vCPUs (AMD EPYC, Intel Xeon).", "r²SCAN relaxation, 128 runs (172 atoms): 135 to 1,030 s each on 16 vCPUs (AMD EPYC, Intel Xeon).", "HSE06 single point, 4 runs (172 atoms): 442 to 1,088 s each on 16 vCPUs (AMD EPYC, Intel Xeon)."]}